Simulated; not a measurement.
{"formula": "Nb3Al", "space_group": "Pm-3n", "property": "surface energy and work function", "of": {"face": "(1 0 0)", "termination": "half a plane of Nb, with Nb2Al at 1.30 Å beneath it as cut"}, "method": {"name": "r²SCAN on a slab", "program": "dft", "known_error": "In our r²SCAN tests, work functions were 0.2 eV too low on average and up to 0.7 (37 faces of 16 crystals), and five elements' mean surface energies within 21% of measurement; compounds' are untested."}, "notes": ["The surface stress is rough: in our test on one face of a metal, it went from 0.8 to 1.9 N/m with the mesh and the thickness.", "The cut leaves half of one plane on each side, and a face that ends in a whole plane can have very different values.", "The cut breaks 33.5 Nb–Nb (2.59 to 3.17 Å) and 22.3 Nb–Al (2.90 Å) bonds per nm², for the two new faces together.", "The slab is bare and stoichiometric. A learned potential (PET-OMat) chose its cut and starting positions, from which r²SCAN relaxed it. A reconstruction may have been missed, and no other thickness was tried."], "structure": {"cell": {"a": 5.184}, "sites": [["Nb", "6c", 0.25, 0, 0.5], ["Al", "2a", 0, 0, 0]], "relaxed_in": "r²SCAN", "starting_structure": "a calculated one from the Materials Project", "slab": {"atoms": 48, "thickness_A": 15.6, "surface_cell": {"a": 7.33, "b": 7.33, "gamma": 90.0}}}, "values": {"surface_energy_J_per_m2": 2.22, "work_function_eV": 3.83, "tensile_surface_stress_averaged_over_directions_N_per_m": 1.9, "outer_atoms_move_out_from_slab_middle_A": {"Nb": -0.11}}, "ground_state": {"method": "r²SCAN", "program": "dft", "energy_above_hull_meV_per_atom": 37, "magnetic_order": "none"}, "notes_on_the_results": {"notes": ["Another cut of this face gives 2.24 J/m², as the mean of its two sides.", "Another cut of this face gives 2.23 J/m², as the mean of its two sides."]}, "run_times": {"this_property": ["The learned potential PET-OMat, first guess at the structure, which DFT may not use (8 atoms): 9 s on 4 vCPUs (AMD EPYC).", "The learned potential PET-OMat, screening and relaxations of candidate slabs, 4 runs (at most 112 atoms): from 45 s (1 face) to 2.3 min (8 faces) on 16 vCPUs (AMD EPYC), summing to 4.7 min.", "r²SCAN relaxation in a fixed cell, 7 runs (cell with vacuum): from 67 s (32 atoms, 25 k-points, 4 steps) to 12 min (64 atoms, 15 k-points, 7 steps) on 16 vCPUs, summing to 40 min.", "r²SCAN single point, 11 runs: from 11 s (16 atoms, 832 k-points) to 4.5 min (64 atoms, 40 k-points, cell with vacuum) on 16 vCPUs, summing to 14 min.", "r²SCAN single point, 3 runs (8 atoms): from 15 s (1,573 k-points) to 42 s (1,584 k-points) on 4 vCPUs (AMD EPYC), summing to 97 s.", "Together these used 16 vCPU-hours.", "These runs were for 7 cuts of its faces together."]}}